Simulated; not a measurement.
{"formula": "Ag2CdGeTeSe3", "space_group": "Cm", "property": "point defect", "of": {"defect": "Sb on Ge's site"}, "method": {"name": "HSE06 supercell at one k-point, with the atoms held where r²SCAN+rVV10 left them after a search in PBEsol, and corrected for its size", "program": "VASP 6.6.1, with our DFT code for the band gap and the permittivities, and pydefect 0.10.1 for the correction", "known_error": "Twenty donors' levels were 0.13 eV from measured ones on average, but the eight deeper than 0.1 eV were 0.3 off and the worst 1.2."}, "notes": ["Charges from +1 to −1 were calculated, in a supercell of 48 atoms whose images lie 11.2 Å apart. There, at one mean-value k-point, away from Γ, VASP relaxed eleven defect structures with PBEsol, and then, with r²SCAN+rVV10, the best at each charge that the defect held. A relaxation stops, often at its first step in the second functional, once it is predicted to gain under 4 meV more in the first or 8 meV in the second, and that gain is counted. One that runs out of steps may have up to 50 meV left. The size correction (after Kumagai and Oba) uses a static permittivity of 10.6 to 11.8 by axis, from our DFT code's perturbation theory with r²SCAN. That functional gives this crystal a direct gap of only 0.20 eV, so the permittivity is a rough one, from a coarse k-mesh that avoids the points of high symmetry.", "Only the nearest neighbours are listed, so longer bonds may be left out.", "The remaining notes are on the crystal's structure and ground state.", "r²SCAN+rVV10 puts Cu's and Ag's filled d levels too high, so such a compound's gap is typically 0.6 to 1.1 eV too narrow, and can close."], "caution": "Some of these results are doubtful; see the notes after them.", "values": {"host_band_gap_eV": 0.7, "stable_charges": [1, 0], "transition_levels": [{"charges": "+1/0", "above_valence_band_eV": 0.67, "below_conduction_band_eV": 0.03}]}, "structure": {"cell": {"a": 8.529, "b": 8.358, "c": 7.38, "beta": 124.12}, "sites": [["Ag", "4b", 0, 0.2287, 0], ["Cd", "2a", 0.4705, 0, 0.4801], ["Ge", "2a", 0.9653, 0, 0.4816], ["Te", "2a", 0.3313, 0, 0.7476], ["Se", "2a", 0.8499, 0, 0.7087], ["Se", "4b", 0.3644, 0.2721, 0.2451]], "relaxed_in": "r²SCAN+rVV10", "starting_structure": "a calculated one from the Open Quantum Materials Database"}, "ground_state": {"method": "r²SCAN+rVV10", "program": "our DFT code", "energy_above_hull_meV_per_atom": 40, "magnetic_order": "none"}, "notes_on_the_results": {"notes": ["VASP then ran HSE06 on three of the defect's structures and on the perfect cell, with the atoms held. Those are the states that were stable in r²SCAN or might become so, and the hybrid hasn't tested any other charge. The valence-band top is the perfect cell's highest level, moved by r²SCAN's step from its k-point to the true top, and the gap of 0.7 eV is HSE06's by our DFT code. These values leave out spin–orbit coupling, which narrows the ground state's gap by 0.05 eV.", "As the Fermi level rises through the gap, the defect's charge goes from +1 to 0. (+1/0) lies 0.67 eV above the valence-band top and 0.03 eV below the conduction-band bottom. No negative state was found to be stable in the gap (though the crossing (0/−1) lies only 0.29 eV inside the conduction band).", "Counting from the valence-band top, the study from r²SCAN+rVV10's energies, in the same gap, has (+1/0) at 0.47 eV.", "At a charge of +1, it has 3 Se at 2.54 Å and 1 Te at 2.75 Å, where Ge had 3 Se at 2.39 Å and 1 Te at 2.59 Å. At a charge of 0, with one unpaired electron and 81% of the atoms' spin on three Se, one Te and one Sb, it has 3 Se at 2.66 Å and 1 Te at 2.84 Å, where Ge had 3 Se at 2.39 Å and 1 Te at 2.59 Å.", "Not every starting structure settled in the search for a distortion that traps an electron at a charge of +1, so a lower state at a charge of 0 may have been missed."]}, "run_times": {"this_property": ["Our DFT code, r²SCAN single point, 2 runs (8 atoms): 15 s (45 k-points) and 33 s (180 k-points) on 4 vCPUs (Intel Xeon).", "Our DFT code, r²SCAN single point with band energies (8 atoms, 96 k-points, bands at 194 k-points): 19 s on 16 vCPUs (AMD EPYC).", "Our DFT code, r²SCAN single point with band energies, 3 runs (8 atoms): from 17 s (96 k-points, bands at 5 k-points) to 20 s (100 k-points, bands at 4 k-points) on 4 vCPUs, summing to 56 s.", "Our DFT code, HSE06 single point with band energies, 2 runs (8 atoms, 75 k-points): 2.3 min (bands at 1 k-point) and 3.0 min (bands at 5 k-points) on 16 vCPUs (AMD EPYC).", "Our DFT code, HSE06 single point (8 atoms, 75 k-points): 2.0 min on 16 vCPUs (AMD EPYC).", "Our DFT code, r²SCAN DFPT permittivity and Born charges with their ground state (8 atoms, 36 k-points): 2.0 min on 16 vCPUs (AMD EPYC).", "Our DFT code, r²SCAN DFPT Γ-point phonons with their ground state (8 atoms, 36 k-points): 11 min on 16 vCPUs (AMD EPYC).", "pydefect, finite-size charge corrections, 19 runs: 2 to 3 s each on 4 vCPUs (AMD EPYC), summing to 48 s.", "Its runs, timed or not, include those on the perfect crystal, and the semilocal search for the defect's structures."]}}